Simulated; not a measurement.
{"material": "amorphous In₅₄Sn₂₄Zn₁₄Si₈ oxide", "nominal_atomic_percent": {"In": 20.85, "O": 61.39, "Si": 3.09, "Sn": 9.27, "Zn": 5.41}, "how_its_cells_were_made": "The learned potential PET-MAD-S 1.6 cooled 6 melts of about 98 atoms (starting temperature 3600 to 3900 K) at 80 to 86 K/ps, with its pressure corrected to DFT's, to 45% of their starting temperature, and then to 300 K in a few ps. VASP, in r²SCAN+rVV10 without spin, then relaxed each glass's atoms and volume at 0 K. Springs kept the hot anions from pairing. So fast a quench leaves more disorder than a real glass has, and the composition may really crystallise or unmix.", "cells": 6, "density": {"method": "The volume that VASP's r²SCAN+rVV10 gave after the learned potential's quench.", "known_error": "It was 4% from the measured density (root mean square) in 45 oxide glasses and dense films.", "g_per_cm3": 6.33}, "thermal_conductivity": {"method": "Calculated by the harmonic theory of Allen and Feldman, in r²SCAN+rVV10 without spin, by our plane-wave PAW DFT code. That relaxed each cell's atoms again at its volume, to 0.003 eV/Å, and found its force constants by perturbation theory, at 500 eV and Γ. They were interpolated to 4×4×4 wavevectors, with the long-ranged forces of the Born charges. A mode's diffusivity sums its couplings to the others by the heat flux, and we gave that sum's delta function a Gaussian's standard deviation of 1 to 1.1 meV, which is four spacings of the lower half of the modes. The modes have Bose–Einstein statistics, and the structure is frozen at every temperature. Anharmonicity, the long free paths of sound waves, any electrons' heat and a film's interfaces are left out.", "known_error": "It usually reads low, and it failed its check on films. For about 55 bulk oxide glasses at room temperature, it gave a median 0.8 of the measured value, and 0.65 to 1.1 for eight in ten. About a quarter of those were measured as diffusivities, which we multiplied by our own heat capacities. For 19 oxide and nitride films the median was 0.8 too, but that range was 0.5 to 1.6, and it predicted the changes between one laboratory's films no better than assuming none. In–Zn and In–Ga–Zn oxides read 0.45 to 0.75, and no oxide of Hf or Zr could be checked. Other temperatures are nearly unchecked, and the cold values can be much lower still, as Si₃N₄'s was at 100 K.", "numerical_tests": "In tests on three to fourteen oxide cells each, other k-points, a higher cutoff or HSE06 moved the value at 300 K by under 2%. Twice the atoms moved Al₂O₃'s by 2%, and SiO₂'s by −1 ± 8%. VASP's force constants, with our own sum, agreed within 3% in two cells.", "at_300_k_w_per_m_k": 0.732, "its_standard_error_over_the_cells": 0.02, "by_cell_at_300_k_w_per_m_k": {"1": 0.801, "2": 0.7, "3": 0.757, "4": 0.708, "5": 0.724, "6": 0.702}, "thermal_diffusivity_at_300_k_mm2_per_s": 0.297, "by_temperature_w_per_m_k": {"100 K": 0.418, "150 K": 0.546, "200 K": 0.632, "250 K": 0.691, "300 K": 0.732, "400 K": 0.781, "500 K": 0.807, "600 K": 0.823}}, "minimum_thermal_conductivity": {"method": "Cahill and Pohl's formula, for comparison, with the speeds of sound from Voigt's averages of VASP's r²SCAN+rVV10 elastic constants. For those a learned potential proposed how the ions follow a strain.", "known_error": "For about 75 oxides and nitrides, the value at 300 K was a median 1.0 times the measured one, and 0.7 to 1.6 for eight in ten. Such cells' Young's moduli average about a fifth under the measured ones, so the speeds are probably a tenth low.", "longitudinal_and_transverse_speeds_km_per_s": [5.03, 2.57], "at_300_k_w_per_m_k": 0.92, "at_high_temperature_w_per_m_k": 1.0}, "thermodynamics": {"method": "Our harmonic sums over the same r²SCAN+rVV10 modes of our DFT code, at constant volume.", "known_error": "They weren't checked against measurements. They leave out anharmonicity, expansion, the glass transition and the configurational entropy.", "heat_capacity_j_per_g_k": {"100 K": 0.173, "150 K": 0.251, "200 K": 0.312, "250 K": 0.356, "300 K": 0.389, "400 K": 0.431, "500 K": 0.455, "600 K": 0.469}, "vibrational_entropy_at_300_k_j_per_k_and_mole_of_atoms": 21.2, "zero_point_energy_mev_per_atom": 66.0}, "vibrations": {"method": "Our sums over the same harmonic r²SCAN+rVV10 modes and Allen–Feldman diffusivities of our DFT code, with the cells pooled. A participation ratio is 1 where all atoms share a mode's energy equally.", "known_error": "They weren't checked against measurements. In four cells of various glasses, VASP's wavenumbers agreed within about 5 cm⁻¹ (root mean square). So small a cell describes the lowest band poorly, and overstates a localised mode's participation ratio.", "columns": ["per cent of the modes", "their mean diffusivity in mm²/s", "per cent of the conductivity at 300 K", "their mean participation ratio at Γ", "per cent of the infrared intensity at Γ, by the Born charges of every cell"], "by_wavenumber_per_cm": {"0 to 100": [11.0, 0.511, 24.4, 0.24, 1.4], "100 to 200": [20.9, 0.382, 33.6, 0.34, 6.5], "200 to 300": [15.8, 0.244, 15.2, 0.37, 13.2], "300 to 400": [12.2, 0.203, 8.6, 0.26, 19.2], "400 to 500": [12.8, 0.23, 8.9, 0.25, 23.8], "500 to 600": [12.1, 0.213, 6.6, 0.25, 14.7], "600 to 700": [8.4, 0.134, 2.4, 0.12, 7.6], "700 to 800": [3.1, 0.043, 0.2, 0.05, 2.7], "800 to 900": [1.6, 0.022, 0.0, 0.04, 3.5], "900 to 1000": [1.7, 0.039, 0.1, 0.04, 5.8], "1000 to 1100": [0.3, 0.032, 0.0, 0.02, 1.5]}}, "dielectric_response": {"method": "Perturbation theory in r²SCAN+rVV10 by our DFT code, on a shifted 2×2×2 mesh, with the ions' part from the harmonic modes at Γ. One soft mode can dominate that part in a cell, so these are medians over every cell.", "known_error": "These weren't themselves checked against measurements. In 356 oxide cells both constants were a median 2% above those of a method in VASP, whose static constant erred by about 25% against measured oxides. That one was 1.6 to 1.8 times too high for five of nine films with much La or Zr, and only 0.4 to 0.6 of the four highest measured constants, those of Nb₂O₅, SrTa₂O₆, LaLuO₃ and a bismuth borate.", "electronic_dielectric_constant": 4.16, "static_dielectric_constant": 14.8, "mean_born_charges_e": {"In": 3.27, "O": -2.07, "Si": 3.31, "Sn": 3.98, "Zn": 2.16}}, "run_times": ["r²SCAN+rVV10 relaxation, perturbation theory with a field and Allen–Feldman sums in our DFT code, 6 runs (96 to 101 atoms): 565 to 700 s each on 16 vCPUs (AMD EPYC)."]}